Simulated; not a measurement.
{"formula": "Tl2SrCu2F7", "space_group": "I4/mmm", "property": "band gap", "method": {"name": "HSE06, without phonons or spin–orbit coupling", "program": "dft", "known_error": "In our tests on 44 magnetic insulators of 3d metals, HSE06 missed the measured gap, mostly an edge of absorption, by 0.7 eV on average, and was usually too wide."}, "notes": ["The least direct gap is taken within one spin.", "Spin–orbit coupling, which is left out, may narrow or close this gap.", "In our tests on 202 insulators with thallium, it took 0.15 eV off the gap in the median, and up to 1.0.", "HSE06's band edges were sought on its k-mesh, at points where the ground state's bands lie at or near their edges, and where its own levels pointed to a narrower gap. So a place that symmetry doesn't fix is usually taken from those bands, and is only rough.", "HSE06 with spin–orbit coupling isn't set up here for magnets.", "Coordinates of k are in the reciprocal axes of the conventional cell.", "The remaining notes are on the crystal's structure and ground state.", "Without a U, r²SCAN can turn an insulating oxide or halide with moments into a metal.", "r²SCAN can give a metal moments that are too large, or that the real one lacks, and can choose the wrong order."], "caution": "The crystal's structure or ground state is in some doubt; see the notes after the results.", "structure": {"cell": {"a": 4.127, "c": 21.338}, "sites": [["Tl", "4e", 0, 0, 0.183], ["Sr", "2a", 0, 0, 0], ["Cu", "4e", 0, 0, 0.4045], ["F", "2b", 0, 0, 0.5], ["F", "4e", 0, 0, 0.3098], ["F", "8g", 0, 0.5, 0.0792]], "relaxed_in": "r²SCAN", "starting_structure": "a calculated one from the Alexandria database"}, "values": {"band_gap_eV": 0.28, "gap_type": "indirect", "valence_top_at": "near k = (0.43, 0.29, 1)", "conduction_bottom_at": "zone-boundary point k = (0, 0, 1)", "least_direct_gap_eV": 0.44, "least_direct_gap_at": "zone-boundary point k = (0, 0, 1)", "band_gap_with_spin_orbit_eV": null, "sizes_of_the_largest_moments_within_atomic_spheres_μB": {"Cu": 0.43}}, "ground_state": {"method": "r²SCAN", "program": "dft", "energy_above_hull_meV_per_atom": 89, "band_gap_eV": 0.0, "band_gap_with_spin_orbit_eV": 0.0, "magnetic_order": "ferromagnetic", "kind_of_order_is_decided_in_this_method": false}, "notes_on_the_results": {"notes": ["Both edges belong to the minority spin.", "The remaining notes are on the crystal's structure and ground state.", "The magnetic order is undecided, since the lowest states are too close to rank with confidence.", "The Cu ions lie on a symmetry axis and, by a rough count from the net moment, may have their d level partly filled, and no run started from a Jahn–Teller distortion that alternates from ion to ion. So r²SCAN could have missed a gap that needs such a distortion, or an order of the orbitals or charges.", "The ground state's Fermi level lies about 0.4 eV below a gap of about 0.7 eV, with 1 hole between them for every 12 atoms."]}, "run_times": {"this_property": ["HSE06 single point with band energies, 3 runs (12 atoms, 147 k-points, spin-polarised): from 69 s to 1.7 min (both of those: bands at 5 k-points) on 16 vCPUs (Intel Xeon), summing to 4.1 min.", "PBEsol+U single point, 2 runs (12 atoms, 25 k-points, spin-polarised): 9 to 20 s each on 4 vCPUs (Intel Xeon).", "PBEsol+U search for the lowest filling of the orbitals (12 atoms, 25 k-points, spin-polarised, light settings): 20 s on 4 vCPUs (Intel Xeon).", "Together these used 69 vCPU-minutes."]}}